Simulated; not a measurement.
{"formula": "MgMo2O2(PO4)2", "space_group": "P-1", "property": "orbital make-up of the electronic states", "method": {"name": "r²SCAN+U (U = 2.7 eV on Mo), with Löwdin's projections of the states", "program": "our DFT code", "known_error": "In our tests on eleven compounds of Cr to Ni, VASP's U, which acts on other orbitals than our DFT code's, gave the d states 1 to 9 points more of the valence edge, in one made the lowest empty state another band's, and moved the d states' centre up by up to 0.4 eV and the anion's p down by up to 0.6 in the five where those were compared, while another choice of orbitals often changes a share by 10 to 60% of itself."}, "notes": ["Our DFT code projects the states on free atoms' orbitals, made orthogonal by Löwdin's method, and our own script averages over energy, so counts and shares are approximate.", "A shell's centre is the mean energy of the middle 80% of its filled states, over all its element's atoms, and its marks are the means around their 10% and 90% points. Its count includes its share of the bonds, so a formally empty shell has one too.", "What a shell has below the lowest energy that is counted, as in the 2s bands of N, O and F, is left out, so its count can be short.", "Energies are from the valence-band top, and states are counted down to −12 eV. A shell may have gaps between its marks, so its centre is a mean and needn't be a level. Weight in a distant band can pull a mark far out, and the centre too.", "The U lowers the filled states of the shell that it acts on and raises the empty ones, so these figures depend on its size.", "The shares of the highest filled and the lowest empty state are means over any states that are degenerate with them. Those within 0.3 eV can differ, since a flatter band nearby can outweigh that state.", "The rest of the states lies in shells that aren't named, such as most elements' outer s, or in no orbital, as between the atoms. Most metals' empty p shells aren't projected on, so their neighbours' counts and shares take in part of that weight.", "The remaining notes are on the crystal's structure and ground state.", "The gap in r²SCAN+U may be too narrow, but a U on Mo or W can also open a gap in a crystal that is really a metal.", "r²SCAN+U can choose the wrong magnetic order, or give one to a crystal that really has none."], "caution": "The crystal's structure or ground state is in some doubt; see the notes after the results.", "values": {"filled_shells": {"Mo 4d": {"electrons_per_atom": 3.7, "centre_eV": -3.63, "lower_mark_eV": -7.4, "upper_mark_eV": -0.4}, "P 3p": {"electrons_per_atom": 1.0, "centre_eV": -6.45, "lower_mark_eV": -7.6, "upper_mark_eV": -3.3}, "O 2p": {"electrons_per_atom": 5.0, "centre_eV": -4.07, "lower_mark_eV": -7.5, "upper_mark_eV": -1.8}}, "shares_within_0.3_eV_of_the_valence_band_top_percent": {"Mo 4d": 56, "O 2p": 41, "P 3p": 1, "the rest": 3}, "shares_within_0.3_eV_of_the_conduction_band_bottom_percent": {"Mo 4d": 68, "O 2p": 25, "P 3p": 1, "the rest": 6}, "shares_of_the_highest_filled_state_percent": {"Mo 4d": 55, "O 2p": 42, "the rest": 3}, "shares_of_the_lowest_empty_state_percent": {"Mo 4d": 73, "O 2p": 19, "P 3p": 1, "the rest": 7}}, "structure": {"cell": {"a": 5.152, "b": 5.559, "c": 7.349, "alpha": 113.13, "beta": 110.57, "gamma": 88.77}, "sites": [["Mg", "1a", 0, 0, 0], ["Mo", "1b", 0, 0, 0.5], ["Mo", "1c", 0, 0.5, 0], ["P", "2i", 0.3665, 0.6088, 0.736], ["O", "2i", 0.052, 0.8734, 0.2431], ["O", "2i", 0.2372, 0.7087, 0.9104], ["O", "2i", 0.3089, 0.3078, 0.6261], ["O", "2i", 0.2585, 0.7485, 0.5882], ["O", "2i", 0.3128, 0.3165, 0.1563]], "relaxed_in": "r²SCAN+U (U = 2.7 eV on Mo)", "starting_structure": "a calculated one from the Materials Project"}, "ground_state": {"method": "r²SCAN+U", "program": "our DFT code", "energy_above_hull_meV_per_atom": 36, "magnetic_order": "antiferromagnetic"}, "notes_on_the_results": {"notes": ["The remaining notes are on the crystal's structure and ground state.", "The crystal's relaxation moved far from the starting structure.", "The electrons with a U may settle in several states, and this is the lowest that a search found in this cell."]}, "run_times": {"this_property": ["Our DFT code, r²SCAN+U single point with density of states (30 atoms, 4×4×4 k-mesh, 648-point k-mesh for the density of states, spin-polarised): 2.2 min on 16 vCPUs (AMD EPYC)."]}}